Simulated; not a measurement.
{"formula": "MnSi", "space_group": "P2_13", "property": "relaxed structure and ground state", "method": {"name": "OFR2", "program": "VASP 6.6.1", "in_general": "The crystal is relaxed with density functional theory in VASP, a plane-wave PAW code, using OFR2, a meta-GGA functional that takes the density's Laplacian in place of the orbitals' kinetic energy, with spin. DFT starts from a learned potential's guess (PET-MAD or PET-OMat) where that lies near the starting structure, and from the starting structure too where the guess goes far. A few collinear magnetic orders are tried wherever a moment survives, and the relaxation keeps the starting symmetry unless such an order lowers it. All this is at 0 K, for perfectly ordered crystals, without zero-point energy, spin–orbit coupling, a Hubbard U or long-range dispersion forces. VASP gives the energies, forces and stresses, and our own optimiser moves the atoms and the cell, with the stress corrected for the finite cutoff. In our tests 14 of 17 magnets with up to four atoms gave a result, for 4 to 38 core-hours each, and most larger ones hadn't after three hours on 16 CPUs. Its stress missed its energy's slope by enough to move the volumes of elemental H, Mn and Fe by 4 to 5%, and its forces on Zr were noisy by up to 0.08 eV/Å. Two elements that it doesn't take here converged in it to energies that seem too low by over 0.1 eV per atom, and a compound could do the same.", "caveats": ["In our tests this functional took one or more elements, which it isn't run on, to energies that seem too low by over 0.1 eV per atom. A compound could do the same."]}, "values": {"volume_Å3_per_atom": 11.25, "density_g_per_cm3": 6.12, "formation_energy_eV_per_atom": -0.436, "band_gap_eV": 0.0, "magnetic_order": "ferromagnetic", "net_spin_moment_μB_per_formula_unit": 1.0, "largest_atomic_spin_moment_μB": 1.02}, "structure": {"cell": {"a": 4.482}, "sites": [["Mn", "4a", 0.1136, 0.1136, 0.1136], ["Si", "4a", 0.4046, 0.4046, 0.4046]], "relaxed_in": "OFR2", "starting_structure": "a measured one from the Crystallography Open Database", "before_relaxation": {"space_group": "P2_13", "cell": {"a": 4.556}, "sites": [["Mn", "4a", 0.1119, 0.1119, 0.1119], ["Si", "4a", 0.4038, 0.4038, 0.4038]]}}, "measured": ["Measured at an unlisted temperature: a = 4.556 Å (Jørgensen and Rasmussen, Powder Diffraction, 1991; COD 9013972). The relaxed volume is 4.8% smaller. In the measured cell, the relaxed fractional coordinates put every atom within 0.02 Å of its measured place."], "notes_on_the_results": {"notes": ["Relaxed MnSi: space group P2_13, 8 atoms in the primitive cell, 11.25 Å³ per atom, 6.12 g/cm³", "Neighbours: Mn has 7 Si (1 at 2.26, 3 at 2.36 and 3 at 2.51 Å) and 6 Mn at 2.75 Å. Si has 7 Mn (1 at 2.26, 3 at 2.36 and 3 at 2.51 Å). The shortest Si–Si distance is 2.77 Å.", "Formation energy: −0.436 eV per atom, from antiferromagnetic γ-Mn (space group I4/mmm, not its usual form) and Si (space group Fd-3m).", "Magnetism: ferromagnetic, with a net moment of 1.00 μB per formula unit (μ₀M = 0.517 T). The moments within atomic spheres, whose radii are about 0.4 of each atom's shortest bond and so grow with it, are Mn 1.02, Si −0.04 μB.", "This is the lowest state found from 14 collinear starts. On the structure relaxed from parallel spins, rougher runs with fewer k-points give the states these energies in meV per Mn, by the share of Mn–Mn pairs that are opposed: parallel, 0; 1/3 at 2.75 Å, 2/3 at 4.08 Å and 2/3 at 4.30 Å, +37; 1/3 at 2.75 Å, 1/3 at 4.08 Å and 2/3 at 4.30 Å, +41; half at 2.75 Å, half at 4.08 Å and half at 4.30 Å (0.7 to 1.1 μB on Mn), +43. With each relaxed and with the full k-points, the best other state lies 33 meV per Mn higher. The list leaves out further states, from +44 up.", "Band gap (OFR2): none, so it is a metal. The density of states at the Fermi level, averaged over about 0.1 eV, is 0.40 per eV per atom. Its spin polarisation is 97%, in favour of the minority spin. It is a half-metal: the majority spin has a gap of 0.42 eV, with the Fermi level 0.12 eV above the gap's lower edge."]}, "run_times": {"this_calculation": ["VASP, OFR2 single point, 7 runs (8 atoms): from 54 s (250 k-points, light settings) to 12 min (500 k-points, spin-polarised) on 4 vCPUs (AMD EPYC), summing to 28 min.", "VASP, OFR2 single point, 14 runs (spin-polarised): from 2.9 min (8 atoms, 250 k-points, light settings) to 29 min (16 atoms, 7×7×7 k-mesh) on 16 vCPUs (AMD EPYC), summing to 2.6 h.", "The learned potential PET-OMat, finite-difference Hessian to precondition DFT's relaxation, 4 runs: from 8 s (8 atoms) to 9 s (16 atoms) on 4 vCPUs (AMD EPYC), summing to 35 s.", "VASP, OFR2 relaxation (8 atoms, 250 k-points, spin-polarised, 3 steps): 8.4 min on 16 vCPUs (AMD EPYC).", "VASP, OFR2 relaxation, 2 runs (16 atoms, spin-polarised): 24 min (128 k-points, 4 steps) and 35 min (5×5×5 k-mesh, 5 steps) on 32 vCPUs.", "VASP, OFR2 relaxation, with its SCF unconverged, 2 runs (8 atoms, 250 k-points, spin-polarised): 30 to 33 min each on 16 vCPUs (AMD EPYC).", "VASP, check of an input that wasn't run, unfinished, 2 runs: 1 to 2 s each on 16 vCPUs.", "VASP, OFR2 single point, with its SCF unconverged, 2 runs (8 atoms, 432 k-points, spin-polarised): 32 to 33 min each on 16 vCPUs (AMD EPYC).", "VASP, OFR2 single point with band energies (8 atoms, 686 k-points, bands at 150 k-points, spin-polarised): 6.4 min on 16 vCPUs (AMD EPYC).", "Together these used 112 vCPU-hours."]}}